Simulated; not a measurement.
{"formula": "Ge2TeS2", "space_group": "Cc", "property": "dielectric response", "method": {"name": "r²SCAN perturbation theory for the field, and r²SCAN+rVV10 finite displacements for the vibrations, at 0 K", "program": "dft", "known_error": "In our tests against measurements, in r²SCAN, electronic permittivities of main-group and closed-shell compounds were typically 4% too high (65 crystals), and static ones under 20 were 4% off (85, mostly measured at room temperature)."}, "notes": ["In our tests on crystals that have gaps under 1.5 eV and no Pb or Bi, the electronic permittivity was up to 40% off.", "The indices and the reflectance, at normal incidence, hold well below the gap and above the vibrations, and the polarisability is by Clausius and Mossotti's relation. A single permittivity is a mean over directions, and the single index and the reflectance follow from the mean electronic permittivity. The principal indices are listed lowest first, and the birefringence is their spread.", "Tensors have x along a and y in the plane of a and b, and a Born tensor is that of the atom at its site's listed position, with a row for each direction of the field. An element's sites are numbered in the structure's order.", "The listed frequencies are harmonic, at Γ and transverse, with each degenerate set given once. Stability away from Γ wasn't calculated.", "The static permittivity is for a cell that keeps its shape, so it leaves out any part from a piezoelectric strain.", "The values leave out spin–orbit coupling.", "The remaining notes are on the crystal's structure and ground state.", "The gap in r²SCAN+rVV10 is typically 20 to 30% too narrow, by our tests."], "caution": "Some of these results are doubtful; see the notes after them.", "values": {"static_permittivity": 9.38, "electronic_permittivity": 6.39, "ionic_permittivity": 2.99, "refractive_index": 2.53, "principal_refractive_indices": [2.237, 2.509, 2.806], "birefringence": 0.569, "reflectance_below_the_gap": 0.188, "electronic_polarisability_Å3_per_formula_unit": 25.0, "static_permittivity_tensor": [[9.62, 0, -0.1], [0, 11.8, 0], [-0.1, 0, 6.67]], "electronic_permittivity_tensor": [[6.26, 0, -0.22], [0, 7.87, 0], [-0.22, 0, 5.05]], "born_charges_e": [{"site": "Ge1", "mean": 2.37, "tensor": [[2.18, 1.17, -0.42], [0.97, 2.74, 1.19], [-0.27, -0.86, 2.19]]}, {"site": "Ge2", "mean": 1.86, "tensor": [[1.64, 0.97, 0.43], [0.64, 2.26, 0.06], [0.91, 0.87, 1.67]]}, {"site": "Te", "mean": -0.39, "tensor": [[-0.3, 0.69, 0.7], [0.48, 0.4, 0.23], [0.41, 0, -1.26]]}, {"site": "S1", "mean": -1.78, "tensor": [[-1.37, -1.15, -0.31], [-0.91, -2.92, -0.09], [-0.61, -0.05, -1.06]]}, {"site": "S2", "mean": -2.06, "tensor": [[-2.16, 0.45, -0.39], [0.71, -2.48, -0.2], [-0.44, -0.39, -1.53]]}], "infrared_active_frequencies_cm-1": [40, 46, 58, 71, 79, 81, 89, 90, 110, 117, 121, 145, 146, 187, 191, 215, 223, 227, 250, 276, 277, 301, 303, 339, 355, 404, 410], "permittivity_that_each_adds": [0.04, 0.0, 0.01, 0.11, 0.01, 0.02, 0.48, 0.02, 0.03, 0.03, 0.18, 0.05, 0.07, 0.02, 0.31, 0.24, 0.06, 0.1, 0.01, 0.23, 0.74, 0.09, 0.01, 0.04, 0.02, 0.0, 0.05], "other_optical_frequencies_cm-1": [], "highest_polar_longitudinal_frequency_cm-1": 417}, "structure": {"cell": {"a": 9.668, "b": 14.206, "c": 6.706, "beta": 135.03}, "sites": [["Ge", "4a", 0, 0.0596, 0], ["Ge", "4a", 0.229, 0.2313, 0.1463], ["Te", "4a", 0.3291, 0.4151, -0.0218], ["S", "4a", 0.3203, 0.0742, 0.2941], ["S", "4a", 0.4578, 0.2965, 0.6099]], "relaxed_in": "r²SCAN+rVV10", "starting_structure": "a calculated one from the Alexandria database"}, "ground_state": {"method": "r²SCAN+rVV10", "program": "dft", "energy_above_hull_meV_per_atom": 159, "magnetic_order": "none"}, "notes_on_the_results": {"notes": ["Of the 2.99 that the ions add to the mean permittivity, 0.74 comes from the vibration at 277 cm⁻¹ (kinetic energy 63% S and 36% Ge), 0.48 from that at 89 cm⁻¹ (50% S, 40% Te and 10% Ge) and 0.31 from that at 191 cm⁻¹ (53% Ge, 24% Te and 23% S). The lowest vibration that adds 0.1 or more is at 71 cm⁻¹ (58% Ge, 28% S and 15% Te), and adds 0.11. The polar vibrations' mean frequency, weighted by what each adds and taken over inverse squares, is 143 cm⁻¹. That leaves out those under 71 cm⁻¹, which together add only 0.05.", "The lowest optical vibration's kinetic energy is 50% Ge, 28% Te and 23% S, and the highest one's 71% S and 29% Ge.", "The stiffness against its softest strain is too small, or too uncertain, to tell whether the structure is mechanically stable."]}, "run_times": {"this_property": ["r²SCAN+rVV10 finite-difference Γ-point phonons with their ground state (10 atoms, 48 k-points): 5.6 min on 4 vCPUs (AMD EPYC).", "r²SCAN DFPT permittivity and Born charges with their ground state (10 atoms, 48 k-points, further k-points of its own for the field's response): 26 s on 16 vCPUs (AMD EPYC).", "Together these used 29 vCPU-minutes."]}}